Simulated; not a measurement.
{"formula": "Sr2CoGaO5", "space_group": "Cmc2_1", "property": "band gap", "method": {"name": "HSE06, without phonons or spin–orbit coupling", "program": "dft", "known_error": "In our tests on 44 magnetic insulators of 3d metals, HSE06 missed the measured gap, mostly an edge of absorption, by 0.7 eV on average, and was usually too wide."}, "notes": ["Whether the gap is direct is judged in the zone of the magnetic cell, which is twice as large as the crystal's primitive cell and folds its bands.", "Excitations within a partly filled d shell can absorb light far below this gap.", "The remaining notes are on the crystal's structure and ground state.", "r²SCAN+U can choose the wrong magnetic order, or give one to a crystal that really has none."], "values": {"band_gap_eV": 3.22, "gap_type": "indirect", "least_direct_gap_eV": 3.31, "sizes_of_the_largest_moments_within_atomic_spheres_μB": {"Co": 2.87, "O": 0.34}}, "structure": {"cell": {"a": 3.242, "b": 14.192, "c": 10.171}, "sites": [["Sr", "4a", 0, 0.1127, 0], ["Sr", "4a", 0, 0.1339, 0.3873], ["Co", "4a", 0, 0.2238, 0.6678], ["Ga", "4a", 0, 0.4414, 0.2322], ["O", "4a", 0, 0.0504, 0.6422], ["O", "4a", 0, 0.2875, 0.0441], ["O", "4a", 0, 0.3153, 0.298], ["O", "4a", 0, 0.349, 0.6859], ["O", "4a", 0, 0.5001, 0.3916]], "relaxed_in": "r²SCAN+U (U = 2.3 eV on Co)", "starting_structure": "a calculated one from the Alexandria database"}, "ground_state": {"method": "r²SCAN+U", "program": "dft", "energy_above_hull_meV_per_atom": 70, "band_gap_eV": 1.87, "magnetic_order": "antiferromagnetic"}, "run_times": {"this_property": ["HSE06 single point with band energies (36 atoms, 24 k-points, bands at 6 k-points, spin-polarised): 1.8 min on 32 vCPUs (AMD EPYC)."]}}